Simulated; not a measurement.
{"formula": "RbFeRuCl6", "space_group": "C2", "property": "effective masses", "method": {"name": "r²SCAN+U+rVV10 without spin–orbit coupling or phonons, as the bare bands' conductivity masses, averaged over each edge's carriers at 300 K", "program": "The DFT code and BoltzTraP2 26.3.1"}, "notes": ["A carrier's mass is the harmonic mean over directions.", "The distance to the next band is the least at one k-point, among the states within 0.1 eV of the edge.", "A density-of-states mass is that of one band with both spins which would hold as many carriers.", "The moments are held in their order, which a real crystal may have lost at 300 K. Another order, even of nearly the same energy, can halve or double a heavy mass.", "These masses can depend strongly on the U, and with the same U two codes differed by a quarter in one of our tests. Real carriers in such a crystal may hop as small polarons, which are left out.", "Coordinates of k are in the reciprocal axes of the conventional cell.", "The remaining notes are on the crystal's structure and ground state.", "The crystal's structure is within 0.1 Å of space group P312.", "r²SCAN+U+rVV10 can choose the wrong magnetic order, or give one to a crystal that really has none.", "With a U, an order of the d orbitals can distort a crystal far more than it really does."], "caution": "Some of these results are doubtful; see the notes after them.", "values": {"electron_mass_mₑ": 12, "electron_masses_by_direction_mₑ": {"at 13° from the normal to the bc plane": 8.2, "along b": 8.8, "at 13° from c": 43}, "electron_density_of_states_mass_mₑ": 5.1, "effective_density_of_conduction_states_at_300_K_per_cm3": 2.9e+20, "conduction_bottom_at": "zone-boundary point k = (0, 1, 0)", "distance_to_the_next_conduction_band_of_its_spin_eV": 1.52, "distance_to_the_conduction_bottom_of_the_other_spin_eV": 1.38, "hole_mass_mₑ": 9.9, "hole_masses_by_direction_mₑ": {"along b": 5.9, "at 2° from [10−1]": 12, "at 7° from [101]": 22}, "hole_density_of_states_mass_mₑ": 7.9, "effective_density_of_valence_states_at_300_K_per_cm3": 5.5e+20, "valence_top_at": "zone-boundary point k = (0.5, 0.5, −0.5)", "distance_to_the_next_valence_band_of_its_spin_eV": 0.0, "distance_to_the_valence_top_of_the_other_spin_eV": 0.27}, "structure": {"cell": {"a": 6.265, "b": 10.871, "c": 7.294, "beta": 90.33}, "sites": [["Rb", "2a", 0, 0, 0], ["Fe", "2b", 0, 0.3319, 0.5], ["Ru", "2b", 0, 0.6672, 0.5], ["Cl", "4c", 0.1288, 0.5053, 0.6905], ["Cl", "4c", 0.1697, 0.8127, 0.6886], ["Cl", "4c", 0.1896, 0.178, 0.6866]], "relaxed_in": "r²SCAN+U+rVV10 (U = 2.5 eV on Fe)", "starting_structure": "a calculated one from the Alexandria database"}, "ground_state": {"method": "r²SCAN+U+rVV10", "program": "dft", "energy_above_hull_meV_per_atom": 45, "magnetic_order": "ferromagnetic", "kind_of_order_is_decided_in_this_method": false}, "notes_on_the_results": {"notes": ["HSE06 puts the conduction bottom at Γ, so the electrons' masses may differ from these.", "HSE06 puts the valence top at zone-boundary point k = (0.5, 0.5, 0), so the holes' masses may differ from these.", "The gap of these bands, 0.60 eV, is well under HSE06's, 1.00, but HSE06 can overstate the gaps of such compounds, so either may be the nearer.", "The real crystal may be a metal, without these band edges.", "The remaining notes are on the crystal's structure and ground state.", "The crystal's relaxation began in space group P312 with 9 atoms in the primitive cell, and didn't keep that symmetry.", "The magnetic order is undecided, since the lowest states are too close to rank with confidence.", "The gap depends on the order: in r²SCAN+U+rVV10 and on the same k-points, another state, with opposed spins and no net moment, has a gap that is 0.07 eV wider.", "The crystal has moments on Ru, which has no U, and in our tests on such compounds the gap in r²SCAN+U+rVV10 was typically a third of HSE06's.", "The ground state leaves out spin–orbit coupling, which is strong on Ru, and can change or remove the moments, and with them the order and any gap."], "on_the_method": {"known_error": "We have no test on magnets or on bands as narrow as its electrons' and holes', whose masses depend strongly on the functional and the U, and whose real carriers often hop as small polarons."}}, "run_times": {"this_property": ["r²SCAN+U+rVV10 single point with band energies, 5 runs (9 atoms, 144 k-points, spin-polarised): from 35 s (bands at 74 k-points) to 1.9 min (bands at 320 k-points) on 16 vCPUs (Intel Xeon), summing to 5.3 min.", "BoltzTraP2, band interpolation and Boltzmann transport (9 atoms, 5 bands, 403 irreducible k-points): 5 s on 4 vCPUs (AMD EPYC).", "Together these used 85 vCPU-minutes."]}}